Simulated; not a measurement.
{"molecule": "RhHF2", "what": "The cross section and rate for the ionisation of difluorohydridorhodium by electrons, with its polarisability, in the gas", "formula": "HF2Rh", "about": "Each species is calculated as one molecule in vacuum, in its lowest form found. Molecules are chosen to fill series, and some have never been made.", "series": ["The ions of MHF2, in the gas", "The ions of RhF2X, in the gas", "The ions of RhHX2, in the gas", "The ions of RhH₃₋ₙFₙ, in the gas", "The ions of RhHFₙ, in the gas"], "method": {"structure": "The lowest form found of the neutral, a triplet, from starts that the learned potential OrbMol-v2 proposed. It was relaxed in ωB97X-D3(BJ), in PySCF.", "cross_section": "The binary-encounter-Bethe (BEB) model of Kim and Rudd (Phys. Rev. A 50, 3954), a formula with no fitted constant, on the binding and kinetic energies of Hartree–Fock orbitals from PySCF 2.15.1. Those are in def2-TZVP. The level with the largest share (89%) of the orbital that ωB97X-D3(BJ)'s ion lacks is moved to ωB97M-V's vertical ionisation energy, as is any that lies above that, and the others keep Hartree–Fock's energies, which are often too deep. The rates depend strongly on those levels, so they're rougher than the peak. It's the total over all the ions that a collision gives, but leaves out excitation followed by autoionisation. Orbitals of like energies are listed together. Atoms beyond Ne have that basis uncontracted, and SBKJC core potentials, after Huo and Kim (Chem. Phys. Lett. 319, 576). Ionisation from those cores is left out.", "on_G₀W₀'s_levels": "The same sum, on ωB97X-D3(BJ)'s orbitals in that basis, with their binding energies from PySCF's G₀W₀ (density-fitted, by analytic continuation), and with no level moved. Each estimates a band of the photoelectron spectrum, without spin–orbit coupling, though beyond about 20 eV a real band often breaks up into satellites. Levels that DFT puts deeper than 40 eV only keep DFT's energies, and are marked so. A level's make-up is Löwdin's, in the free atoms' orbitals. Each spin has levels of its own, which only roughly stand for the ion's multiplets.", "dipole_and_polarisability": "ωB97M-V without its VV10 term, in PySCF, with all electrons in x2c-TZVPPall and diffuse functions. The polarisability is the electronic part alone, from the dipole in small static fields."}, "checks_against_measurements": ["On 1 measured peak cross section of a transition metal's compound, BEB on Hartree–Fock's levels is off by 0.30 Å² (2.0%), but that is too few to judge. BEB on G₀W₀'s levels is off by 9.7%.", "The rates, and the cross sections away from the peak, aren't checked.", "On 23 measured first photoelectron bands of transition metals' compounds (mostly closed shells), G₀W₀ is off by a mean of 0.25 eV (2.6%) and at most 0.7 eV, which passes the limit of 5% that was set beforehand. Their deeper levels aren't checked.", "On 16 measured polarisabilities (of hydrides, halides, three metallocenes and OsO4), ωB97M-V is off by a mean of 0.31 Å³ (3.6%), which passes the limit of 6% that was set beforehand, as do its trends. It had no case like this one, so this counts as unchecked."], "vertical_ionisation_energy_eV": {"ωB97M-V": 10.95, "PBE0-D3(BJ)": 10.73, "r²SCAN-D4": 10.44, "B2GP-PLYP-D3(BJ)": 10.78, "CCSD(T)": 10.84}, "Hartree–Fock_orbitals_[binding_eV,kinetic_eV,electrons]": [[13.1, 81.6, 1, "moved to the ionisation energy"], [13.3, 53.7, 1], [14.5, 81.3, 1], [14.5, 94.2, 2], [15.7, 61.1, 1], [15.9, 82.0, 2], [16.3, 78.5, 2], [16.5, 64.4, 1], [16.8, 79.3, 3], [17.4, 72.3, 2], [18.6, 78.4, 1], [19.3, 75.0, 2], [19.8, 78.4, 1], [40.9, 106.2, 3], [41.5, 104.3, 1], [65.8, 65.6, 3], [70.5, 65.2, 2], [71.6, 65.8, 1], [103.9, 43.6, 1], [108.0, 43.4, 1], [714.0, 1013.4, 4]], "BEB_cross_section_Å²": {"12 eV": 0.0294, "15 eV": 0.18, "20 eV": 1.13, "30 eV": 3.22, "50 eV": 5.31, "70 eV": 6.14, "100 eV": 6.52, "200 eV": 5.94, "500 eV": 3.91, "1000 eV": 2.49}, "its_peak": {"eV": 109, "Å²": 6.54}, "BEB_rate_coefficient_for_Maxwellian_electrons_m³_per_s": {"kT = 2 eV": {"value": 3.4e-17, "with_the_methods'_highest_and_lowest_ionisation_energies": [3.4e-17, 4.1e-17]}, "kT = 3 eV": {"value": 4.3e-16, "with_the_methods'_highest_and_lowest_ionisation_energies": [4.3e-16, 4.7e-16]}, "kT = 5 eV": {"value": 4.2e-15, "with_the_methods'_highest_and_lowest_ionisation_energies": [4.2e-15, 4.4e-15]}, "kT = 10 eV": {"value": 3e-14, "with_the_methods'_highest_and_lowest_ionisation_energies": [3e-14, 3.1e-14]}}, "on_G₀W₀'s_levels": {"G₀W₀_levels_[binding_eV,kinetic_eV,electrons,make-up]": [[10.7, 75.0, 1, "64% Rh 4d, 21% F 2p"], [11.6, 68.7, 1, "59% Rh 4d"], [11.8, 76.7, 1, "96% Rh 4d"], [12.0, 91.8, 2, "50% Rh 4d, 44% F 2p"], [12.9, 77.1, 1, "99% Rh 4d"], [14.0, 80.9, 2, "94% F 2p"], [14.5, 50.0, 1, "39% Rh 4d, 37% H 1s"], [14.7, 84.8, 3, "92% F 2p"], [14.8, 75.8, 1, "78% F 2p, 21% Rh 4d"], [14.9, 84.1, 1, "98% F 2p"], [15.1, 58.1, 1, "40% Rh 4d, 28% H 1s"], [15.2, 70.0, 1, "65% F 2p, 27% Rh 4d"], [16.2, 74.5, 1, "53% F 2p, 47% Rh 4d"], [16.4, 71.5, 1, "51% Rh 4d, 45% F 2p"], [16.9, 80.2, 1, "69% F 2p, 26% Rh 4d"], [17.3, 80.7, 1, "65% F 2p, 30% Rh 4d"], [35.4, 108.0, 3, "95% F 2s"], [36.1, 106.0, 1, "90% F 2s"], [58.8, 65.6, 3, "99% Rh 4p", "DFT's"], [60.1, 65.6, 2, "100% Rh 4p", "DFT's"], [61.5, 65.6, 1, "98% Rh 4p", "DFT's"], [93.1, 44.0, 2, "99% Rh 4s", "DFT's"], [673.3, 1012.9, 4, "100% F 1s", "DFT's"]], "BEB_cross_section_Å²": {"12 eV": 0.0546, "15 eV": 0.544, "20 eV": 2.16, "30 eV": 4.63, "50 eV": 6.96, "70 eV": 7.82, "100 eV": 8.13, "200 eV": 7.2, "500 eV": 4.65, "1000 eV": 2.93}, "its_peak": {"eV": 100, "Å²": 8.13}, "BEB_rate_coefficient_for_Maxwellian_electrons_m³_per_s": {"kT = 2 eV": 8.4e-17, "kT = 3 eV": 9.1e-16, "kT = 5 eV": 7.4e-15, "kT = 10 eV": 4.5e-14}, "agreement": "Its first level, at 10.72 eV, is 2% below ωB97M-V's vertical ionisation energy without its spin–orbit shift. Its peak is 24% above that on Hartree–Fock's levels, and its rate at kT = 3 eV is 110% above theirs."}, "in_ωB97M-V": {"dipole_moment_D": 0.32, "mean_polarisability_Å³": 5.2}, "atoms_in_ωB97X-D3(BJ)_Å": "Rh 0.000 0.000 0.000; H -0.538 0.753 -1.205; F -1.658 0.278 0.774; F 1.709 -0.414 -0.546", "run_times": ["ωB97X-D3(BJ) relaxations of a neutral species, with its vibrations, and its single points in four functionals and with spin–orbit coupling, and its ions at that structure, its Hartree–Fock orbitals and its dipole in small fields, in PySCF (4 atoms): 521 s on 4 vCPUs (AMD EPYC).", "ωB97X-D3(BJ) single points of a neutral and its cation, with the neutral's Hartree–Fock orbitals and G0W0 levels, in PySCF (4 atoms): 22 s on 4 vCPUs (AMD EPYC)."]}